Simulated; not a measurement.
{"property": "binding energies and charge levels of a defect pair", "host": "rock-salt MgO", "formula": "MgO", "space_group": "Fm-3m", "defect": "Al on a site of Mg next to Al on a site of Mg", "symbol": "Al_Mg–Al_Mg", "method": "The defects' values and the gaps are calculated by DFT, and not measured. The main ones are the hybrid HSE06's, with PBE0's and r²SCAN's beside them where those were obtained. The program is the DFT code, a plane-wave PAW code, at 420 eV, with one mean-value k-point in each supercell. In every functional the cell is held at r²SCAN's lattice, and the host's sites and the distances between them are r²SCAN's. At each charge r²SCAN relaxed many starts in the small cell (sites, bonds made or broken, spins and random moves), and the best of those in the main cell. HSE06 then relaxed the best few at the charges that might be stable, with further starts where a carrier might settle on one atom. PBE0, whose gap is wider, relaxed HSE06's lowest states again. Charged cells have Kumagai and Oba's correction (Phys. Rev. B 89, 195205), by our own code, with the static permittivity. Band edges are the perfect crystal's in the same functional, a hybrid's from a coarse mesh plus r²SCAN's change to a fine one, and they aren't shifted to the measured gap. As a check of the size, r²SCAN's lowest structures were relaxed again in the large cell. There is no spin–orbit coupling, dispersion term or vibrational energy. Each run's spin is collinear and fixed. Open shells with no net spin were tried only on dangling bonds in a covalent crystal, or where some moments had turned over by themselves. Holes on separate anions were mostly tried only with parallel spins, so their net spin is undecided.", "known_error": "Against 60 measured levels of pairs, most of them in Si and none a deep one in an oxide, this method's HSE06 missed by 0.09 eV on average and by at most 0.42, so close levels or spins may be in the wrong order, and 14 of the 60 came out metastable or at or beyond a band's edge. Against 18 measured binding energies HSE06 missed by 0.21 eV on average and by at most 0.74, nearly always binding too strongly. Other functionals' values weren't checked against measurements. Levels in wide-gap oxides and nitrides are probably less sure, since they move with the share of exact exchange. The large cell moved about 95% of r²SCAN's levels and bindings by 0.09 eV or less, though it tends to move a layered host's further. Searching 61 defects again, with three times the random moves, found a lower state in HSE06 for 5 of them, by 0.2 to 0.5 eV, and at 7 of 183 stable charges.", "definitions": "The two parts are nearest neighbours of their kinds of site, and an interstitial lies beside its partner or on an atom beside it. A binding energy is the separate parts' energy less the pair's, so it's positive where they attract. At a fixed charge the parts share it in the cheapest way that their counted states allow, which may leave a hole (h⁺) or an electron (e⁻) to the crystal. At a given Fermi level each has its own stable charge, and electrons come and go at that level. A neutral defect is the lowest of its neutral state and its charged ones with their carriers given to the crystal, at the band's edge or self-trapped. Each charge has the lowest sites, shape and spin that were found for it, so a level may join states on unlike sites. Levels are thermodynamic. Stable charges, structures and unlabelled values are HSE06's. A level at or just beyond an edge is of a localised state, and may lie inside the real gap, above all where HSE06's is too narrow. Another functional's values are for the same charges, from its own valence band, and may lie outside its own gap. They're left out where no such state was obtained in it, or its lowest isn't counted. A state isn't counted if a carrier has over 30% of its weight spread on the far half of the atoms, so shallow, hydrogen-like levels are missing, and such a donor or acceptor shows as charged across the gap. Nor is one in which the host breaks down at an extreme charge, by joining its anions with more holes than the parts bring or by further atoms leaving their sites, though most that have a milder charge's shape do count, as do most pairs with v_O at +2. Such states weren't searched in full. A state's energy is its cell's less the perfect cell's, with its electrons exchanged at the valence band's top and no reservoir for its atoms. Its nearest atoms are in Å from its middle. An atom's moment is the spin in its share of the cell, which can be a neighbour's dangling bond's. A small v is a vacancy.", "notes_with_values_in_HSE06_unless_they_name_another_method": [], "band_gap_eV": {"HSE06": 6.54, "PBE0": 7.28, "r2SCAN": 5.68}, "binding_energies": {"at_fixed_charge": [{"reaction": "Al_Mg(+1) + Al_Mg(+1) → Al_Mg–Al_Mg(+2)", "binding_eV": {"HSE06": -0.38, "PBE0": -0.38, "r2SCAN": -0.39, "r2SCAN_in_the_large_cell": -0.37}}], "by_fermi_level_in_HSE06": [{"fermi_level": "the valence band's top", "reaction": "Al_Mg(+1) + Al_Mg(+1) → Al_Mg–Al_Mg(+2)", "binding_eV": {"HSE06": -0.38}}, {"fermi_level": "mid-gap", "reaction": "Al_Mg(+1) + Al_Mg(+1) → Al_Mg–Al_Mg(+2)", "binding_eV": {"HSE06": -0.38}}, {"fermi_level": "the conduction band's bottom", "reaction": "Al_Mg(+1) + Al_Mg(+1) → Al_Mg–Al_Mg(+2)", "binding_eV": {"HSE06": -0.38}}], "between_neutral_defects_in_HSE06": {"binding_eV": {"HSE06": -0.38}, "with_their_carriers_in_the_crystal": ["Al_Mg–Al_Mg(+2)", "Al_Mg(+1)"]}, "further_apart_in_r2SCAN": {"charge": 2, "about": "Some pairings beyond nearest neighbours, on the nearest pair's kinds of site, each relaxed once at its spin, with no search. A negative energy means that it's bound more strongly.", "pairings": [{"sites_apart_Å": 4.21, "energy_above_the_nearest_pair_eV": {"r2SCAN": 0.07}}]}}, "stable_charges_in_HSE06": [2], "charge_transition_levels": [], "levels_at_or_just_beyond_an_edge_in_HSE06": [{"transition": "(+2/0)", "above_valence_band_eV": {"HSE06": 6.79, "r2SCAN": 6.09}, "below_conduction_band_in_HSE06_eV": -0.25}], "parts_alone": {"Al_Mg": {"stable_charges_in_HSE06": [1], "charge_transition_levels": []}}, "states": [{"method": "HSE06", "charge": 2, "stable_for_fermi_levels_eV": [0.0, 6.54], "net_spin_μB": 0, "structure": "One Al lies on a 6-fold site of Mg, with 6 O at 1.94 to 2.00 Å. One Al lies on a 6-fold site of Mg, with 6 O at 1.94 to 2.00 Å. Those two atoms are 2.99 Å apart.", "energy_eV": {"HSE06": 2765.319}, "of_which_Kumagai_Oba_correction_eV": 0.633, "nearest_atoms": ["Al 1.06 1.06 0.00", "Al -1.06 -1.06 0.00", "O -1.03 -3.00 0.00", "O -3.00 -1.03 0.00", "O 1.03 3.00 0.00", "O 3.00 1.03 0.00", "O -1.04 -1.04 1.96", "O 1.04 1.05 -1.96", "O 1.04 1.04 1.96", "O -1.04 -1.04 -1.96", "O -0.94 0.94 0.00", "O 0.94 -0.94 0.00"]}, {"method": "HSE06", "charge": 0, "stable_for_fermi_levels_eV": null, "net_spin_μB": 0, "structure": "One Al lies on a 6-fold site of Mg, with 4 O at 1.87 to 2.34 Å and 1 Al at 2.52 Å. One Al lies 0.70 Å from a 6-fold site of Mg, with 4 O at 1.89 to 1.97 Å and 1 Al at 2.52 Å. Those two atoms are 2.52 Å apart.", "energy_eV": {"HSE06": 2778.894}, "of_which_Kumagai_Oba_correction_eV": 0}], "search": {"charges_tried": [0, 1, 2], "r2SCAN_relaxations_in_the_small_cell": 124, "r2SCAN_relaxations_in_the_main_cell": 8, "HSE06_relaxations": 4}, "host_crystal": {"lattice": "relaxed in r²SCAN", "primitive_cell_Å": ["2.1022 -2.1022 0.0000", "-2.1022 0.0000 -2.1022", "2.1022 2.1022 0.0000"], "atoms_Å": ["Mg 0.0000 0.0000 0.0000", "O 2.1022 0.0000 0.0000"], "static_permittivity_in_r2SCAN_xx_yy_zz": [9.8, 9.8, 9.8], "supercells": {"small": {"atoms": 78, "nearest_image_Å": 9.9}, "main": {"atoms": 160, "nearest_image_Å": 12.6, "matrix": [[1, 4, 5], [-1, -2, 3], [3, -2, -1]], "k_point": [0.23, -0.23, -0.25]}, "large": {"atoms": 350, "nearest_image_Å": 16}}}, "run_times": ["search of many r²SCAN relaxations, four at a time, in the small cell, 5 runs (78 atoms): 336 to 751 s each on 16 vCPUs (AMD EPYC).", "r²SCAN relaxation, in the main cell, 10 runs: 43 to 167 s each on 8 vCPUs (AMD EPYC, Intel Xeon).", "HSE06 band edges, in the primitive cell (2 atoms): 10 s on 32 vCPUs (AMD EPYC).", "r²SCAN band edges, in the primitive cell, 2 runs (2 atoms): 6 to 21 s each on 32 vCPUs (AMD EPYC).", "HSE06 relaxation, in the main cell, 5 runs: 5 to 13 s each on one H100.", "r²SCAN relaxation, in the large cell, 2 runs: 5 to 6 s each on one H100.", "PBE0 relaxation, in the main cell, 2 runs: 5 s each on one H100.", "PBE0 band edges, in the primitive cell (2 atoms): 7 s on 32 vCPUs (AMD EPYC)."]}